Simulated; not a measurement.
{"defect": "a vacancy of In", "place": "0.8 Å into the InP from interface 1, the (001) interface of In₀.₅Ga₀.₅As under InP", "stack": "In₀.₅Ga₀.₅As on InP(001)", "series": ["the In vacancy in a stack of In₀.₅Ga₀.₅As on InP(001), by its depth at interface 1, the (001) interface of In₀.₅Ga₀.₅As under InP"], "model": "The clean cell has 192 atoms and is 11.8 × 11.8 Å in the plane. It repeats 19 Å of In₀.₅Ga₀.₅As and 16 Å of InP, with no vacuum. The cell is a coherent (001) superlattice of 19 Å of In₀.₅Ga₀.₅As and 16 Å of InP, with InP's r²SCAN lattice constant in the plane (a = 5.907 Å). The In₀.₅Ga₀.₅As is stretched by 0.3%. An alloy is ordered, so that each site's four neighbours have their sublattice's mean composition, and its band edges differ somewhat from a random one's. Both interfaces have In–As bonds. It was built from the ideal lattices, and r²SCAN relaxed its atoms and its period.", "method": "Plane-wave PAW DFT in our DFT code, with waves that fade out about a cutoff of 510 eV and end at 561, the one k-point (¼, ¼, ¼) and 0.01 eV of Gaussian smearing. The meta-GGA r²SCAN and the screened hybrid HSE06 each relaxed all the atoms, at a fixed lattice. The learned potential PET-MAD, which knows no charge, relaxed 70 starts near this site and proposed 32 forms. Rough neutral single points, and then the relaxed states' orbitals, suggested which charges could be stable with the Fermi level between about -0.5 and 1.2 eV on HSE06's scale below. No charge past ±4 was tried, nor past ±2 in a cell that differs from the clean one only by an O atom or an added H. r²SCAN relaxed the likeliest forms, and some that were built by rule, with the charge +3, +2, +1, 0, −1, −2 or −3. In each charge that it held, it also relaxed any new form among the lowest two that another learned potential found from those forms and 32 or more distortions. That search had two rounds, whose starts and forms are counted together, repeats included. The second had more and other distortions, and handed up to twice as many forms to r²SCAN. HSE06 relaxed the lowest of them and further starts, with the charge +3, +2, +1, 0, −1, −2 or −3. Each charge's lowest state was then solved again, in every functional, with a free spin and a search for lower electronic states. A charge counts only if it stays at the defect. Its periodic images are removed by this study's own solution of Komsa and Pasquarello's model, with a Gaussian charge and a fitted dipole between layers of calculated permittivity, lined up at the far atoms. As a check, HSE06 relaxed each state again in a cell of twice the area, without that search. A layer's band edges are calculated apart, in the same functional on a k-mesh, and lined up by the potential at its inner atoms. They are the bulk material's, and lack a thin layer's confinement, though a monolayer's are those of the lone sheet. A crystal's have r²SCAN's shift from spin–orbit coupling, which nothing else has, and a glass's lie in the tails of its bands. No energy has vibrations or temperature.", "known_errors": "Against 10 measured levels of dangling bonds at Si and SiC under SiO₂, HSE06 was 0.58 eV off on average (28% of the gap). That failed our check, as it did no better between like cases than predicting no change. On Si its +1/0 levels were on average 0.31 eV too low (28%), and its 0/−1 levels 0.13 eV too high (12%). On SiC those of a C adatom over a second-layer C, which may not be the measured centre, were 2.01 eV too high (62%). Against 46 measured levels of main-group defects in bulk crystals, placed in the middle of such stacks' channels, HSE06 gave a value for 43, and was 0.13 eV off on average (7% of the gap). That missed our marks, but beat predicting no change between like cases. Against 24 measured levels of transition metals placed likewise, HSE06 was 0.18 eV off on average (13% of the gap). That passed our check. Against 7 measured valence offsets of heterojunctions, HSE06 was 0.12 eV off on average (23% of their size). That missed our marks, but beat predicting no change between like cases. HSE06's isotropic hyperfine couplings were a median of 22% from 9 measured ones. That missed our marks, but beat predicting no change between like cases. This stack's HSE06 barrier for holes from In₀.₅Ga₀.₅As into InP, as a mean over its interfaces, is 0.11 eV (33%) over the median of 3 laboratories' measurements. A 4×4 k-mesh moved r²SCAN's formation energies of seven defects by up to 0.03 eV (about 1%) in a stack on Si that is 12 Å wide, and a Si vacancy's by 0.18 eV (about 5%) in one of 11 Å. The search for forms had one round unless the method says two, and it can miss a lower one, above all in a glass. After one round, a harder search put some charge over 0.1 eV lower in r²SCAN in 18 of 70 random defects, by 0.55 eV on average (19% of those formation energies) and up to 1.3. After two, a third round did so in 8 of 50 others, by 0.47 eV on average (23% of those formation energies) and up to 1.0. A state with fewer than two unpaired electrons had our DFT code's light search for lower electronic states, and its standard one lowered none of 180 such states. In 139 defects, VASP's r²SCAN levels on the same structures differed by 0.02 eV on average (0.8% of the first layer's HSE06 gap).", "notes": ["In HSE06's charge +3, +2 and 0 a neighbouring As has moved into the vacant site and left its own, which makes another defect. So a level between such a charge and another joins two different defects.", "In HSE06's charge +1 a neighbouring P has moved into the vacant site and left its own, which makes another defect. So a level between such a charge and another joins two different defects.", "A cell of twice the area moves HSE06's energy of charge +1 by +0.15 eV, so the values aren't converged to better than that.", "HSE06's charge −1 has opposed spins, and is a broken-symmetry state.", "At a level outside the gap of In₀.₅Ga₀.₅As, one of the two charges would in time give its carrier to those bands. It stays at the defect here, since this thin cell's gap is wider or its own atoms hold it."], "conventions": "Edges, levels and orbitals count from each functional's own valence edge of In₀.₅Ga₀.₅As, where that layer comes nearest to the defect. A formation energy has the Fermi level there, and exchanges atoms with tetragonal In. A solid element has its r²SCAN structure, a dense k-mesh, and no spin unless it's Cr, Mn, Fe, Co or Ni. A hybrid's energy for a metal is a doubtful zero, as the program often warned there of an unstable state, and its search lowered Co and Ni by 0.1 to 0.3 eV an atom. Atoms keep their numbers in the clean stack. The near atoms' places count from the defect's centre, with z across the layers. Each is at its periodic image nearest that, so a bond may cross the cell's edge. An IAO charge is an atom's charge in our DFT code's intrinsic atomic orbitals. A distortion includes any shift of whole layers against each other, which so small a cell can exaggerate.", "the_site_in_the_clean_stack_in_HSE06": {"atoms": [{"atom": "In112", "bonds_angstrom": ["P 2.561", "P 2.561", "As 2.627", "As 2.627"], "bond_angles_degrees": [107.2, 108.5, 108.5, 108.6, 112.0, 112.1], "iao_charge": 0.29}], "distances_between_its_neighbours_angstrom": [4.16, 4.21, 4.21, 4.23, 4.3, 4.3]}, "band_edges_eV": {"HSE06": {"In₀.₅Ga₀.₅As": {"valence": 0.0, "conduction": 0.51}, "InP": {"valence": -0.46, "conduction": 0.86}}, "HISS": {"In₀.₅Ga₀.₅As": {"valence": 0.0, "conduction": 0.83}, "InP": {"valence": -0.5, "conduction": 1.2}}, "TASK": {"In₀.₅Ga₀.₅As": {"valence": 0.0, "conduction": 0.82}, "InP": {"valence": -0.47, "conduction": 1.32}}, "r²SCAN": {"In₀.₅Ga₀.₅As": {"valence": 0.0, "conduction": 0.19}, "InP": {"valence": -0.42, "conduction": 0.58}}, "G₀W₀ from HSE06, in the bulk crystal, on HSE06's scale, with no like correction to the defect's levels": {"known_error": "G₀W₀'s edges aren't shown to be better than the hybrids'. It has no vertex terms or vibrations, its gap of Si is 1.41 eV, or 26% over the 1.12 measured at room temperature, and a start from r²SCAN made seven crystals' gaps 6 to 15% narrower.", "In₀.₅Ga₀.₅As": {"valence": -0.54, "conduction": 0.13}, "InP": {"valence": -1.03, "conduction": 0.44}}}, "lowest held charges as the Fermi level rises through the gap of In₀.₅Ga₀.₅As": {"HSE06": ["+1"], "HISS": ["+3", "+1", "−2", "−3"], "TASK": ["+1", "−2", "−3"], "r²SCAN": ["+1"]}, "charge_transition_levels": [{"charges": "+3/+2", "eV": {"HSE06": 0.21, "HISS": 0.41, "TASK": -0.01}, "against In₀.₅Ga₀.₅As": {"in the gap": ["HSE06", "HISS"], "under the valence edge": ["TASK"]}, "in_HSE06": {"both_charges_can_be_the_lowest": false, "mass_weighted_distortion_angstrom_root_u": 10.2, "from the edges of In₀.₅Ga₀.₅As, eV": {"over_valence": 0.21, "under_conduction": 0.3}, "from the edges of InP, eV": {"over_valence": 0.68, "under_conduction": 0.64}, "at the fixed atoms of charge +3": {"vertical_level_eV": 0.7, "relaxation_energy_eV": 0.49}, "eV in a cell of twice the area": 0.16}}, {"charges": "+3/+1", "eV": {"HSE06": -0.07, "HISS": 0.13, "TASK": -0.22, "r²SCAN": -0.3}, "against In₀.₅Ga₀.₅As": {"under the valence edge": ["HSE06", "TASK", "r²SCAN"], "in the gap": ["HISS"]}, "in_HSE06": {"both_charges_can_be_the_lowest": true, "mass_weighted_distortion_angstrom_root_u": 29.9, "note": "The two charges differ in their bonds, so the distortion and any relaxation energy include that rebonding, which may have a barrier.", "from the edges of In₀.₅Ga₀.₅As, eV": {"over_valence": -0.07, "under_conduction": 0.58}, "from the edges of InP, eV": {"over_valence": 0.39, "under_conduction": 0.93}, "eV in a cell of twice the area": -0.03}}, {"charges": "+2/+1", "eV": {"HSE06": -0.35, "HISS": -0.15, "TASK": -0.43}, "against In₀.₅Ga₀.₅As": {"under the valence edge": ["HSE06", "HISS", "TASK"]}, "in_HSE06": {"both_charges_can_be_the_lowest": false, "mass_weighted_distortion_angstrom_root_u": 30.1, "note": "The two charges differ in their bonds, so the distortion and any relaxation energy include that rebonding, which may have a barrier.", "from the edges of In₀.₅Ga₀.₅As, eV": {"over_valence": -0.35, "under_conduction": 0.87}, "from the edges of InP, eV": {"over_valence": 0.11, "under_conduction": 1.21}, "at the fixed atoms of charge +2": {"vertical_level_eV": 0.31, "relaxation_energy_eV": 0.66}, "eV in a cell of twice the area": -0.21}}, {"charges": "+1/0", "eV": {"HSE06": 0.81, "HISS": 0.98, "TASK": 0.62, "r²SCAN": 0.54}, "against In₀.₅Ga₀.₅As": {"over the conduction edge": ["HSE06", "HISS", "r²SCAN"], "in the gap": ["TASK"]}, "in_HSE06": {"both_charges_can_be_the_lowest": false, "mass_weighted_distortion_angstrom_root_u": 29.5, "note": "The two charges differ in their bonds, so the distortion and any relaxation energy include that rebonding, which may have a barrier.", "from the edges of In₀.₅Ga₀.₅As, eV": {"over_valence": 0.81, "under_conduction": -0.29}, "from the edges of InP, eV": {"over_valence": 1.27, "under_conduction": 0.05}, "at the fixed atoms of charge 0": {"vertical_level_eV": 0.35, "relaxation_energy_eV": 0.46}, "eV in a cell of twice the area": 0.68}}, {"charges": "+1/−2", "eV": {"HSE06": 0.53, "HISS": 0.66, "TASK": 0.32, "r²SCAN": 0.26}, "against In₀.₅Ga₀.₅As": {"over the conduction edge": ["HSE06", "r²SCAN"], "in the gap": ["HISS", "TASK"]}, "in_HSE06": {"both_charges_can_be_the_lowest": true, "mass_weighted_distortion_angstrom_root_u": 18.2, "note": "The two charges differ in their bonds, so the distortion and any relaxation energy include that rebonding, which may have a barrier.", "from the edges of In₀.₅Ga₀.₅As, eV": {"over_valence": 0.53, "under_conduction": -0.02}, "from the edges of InP, eV": {"over_valence": 0.99, "under_conduction": 0.33}, "eV in a cell of twice the area": 0.52}}, {"charges": "0/−1", "eV": {"HSE06": 0.58, "HISS": 0.51, "TASK": 0.23, "r²SCAN": 0.22}, "against In₀.₅Ga₀.₅As": {"over the conduction edge": ["HSE06", "r²SCAN"], "in the gap": ["HISS", "TASK"]}, "in_HSE06": {"both_charges_can_be_the_lowest": false, "mass_weighted_distortion_angstrom_root_u": 26.6, "note": "The two charges differ in their bonds, so the distortion and any relaxation energy include that rebonding, which may have a barrier.", "from the edges of In₀.₅Ga₀.₅As, eV": {"over_valence": 0.58, "under_conduction": -0.07}, "from the edges of InP, eV": {"over_valence": 1.05, "under_conduction": 0.27}, "at the fixed atoms of charge 0": {"vertical_level_eV": 1.04, "relaxation_energy_eV": 0.46}, "eV in a cell of twice the area": 0.69}}, {"charges": "−1/−2", "eV": {"HSE06": 0.2, "HISS": 0.47, "TASK": 0.12, "r²SCAN": 0.02}, "against In₀.₅Ga₀.₅As": {"in the gap": ["HSE06", "HISS", "TASK", "r²SCAN"]}, "in_HSE06": {"both_charges_can_be_the_lowest": false, "from the edges of In₀.₅Ga₀.₅As, eV": {"over_valence": 0.2, "under_conduction": 0.31}, "from the edges of InP, eV": {"over_valence": 0.67, "under_conduction": 0.66}, "at the fixed atoms of charge −1": {"vertical_level_eV": 0.45, "relaxation_energy_eV": 0.25}, "at the fixed atoms of charge −2": {"vertical_level_eV": 0.06, "relaxation_energy_eV": 0.14}, "eV in a cell of twice the area": 0.19}}, {"charges": "−2/−3", "eV": {"HSE06": 0.61, "HISS": 0.78, "TASK": 0.56, "r²SCAN": 0.44}, "against In₀.₅Ga₀.₅As": {"over the conduction edge": ["HSE06", "r²SCAN"], "in the gap": ["HISS", "TASK"]}, "in_HSE06": {"both_charges_can_be_the_lowest": true, "mass_weighted_distortion_angstrom_root_u": 3.0, "from the edges of In₀.₅Ga₀.₅As, eV": {"over_valence": 0.61, "under_conduction": -0.09}, "from the edges of InP, eV": {"over_valence": 1.07, "under_conduction": 0.25}, "at the fixed atoms of charge −2": {"vertical_level_eV": 0.78, "relaxation_energy_eV": 0.17}, "at the fixed atoms of charge −3": {"vertical_level_eV": 0.46, "relaxation_energy_eV": 0.15}, "eV in a cell of twice the area": 0.45}}], "U = E(q+1) + E(q−1) − 2E(q), in eV, by q": {"+2": {"HSE06": -0.56, "HISS": -0.56, "TASK": -0.42}, "+1": {"HSE06": 1.16, "HISS": 1.13, "TASK": 1.04}, "0": {"HSE06": -0.22, "HISS": -0.47, "TASK": -0.38, "r²SCAN": -0.32}, "−1": {"HSE06": -0.38, "HISS": -0.04, "TASK": -0.12, "r²SCAN": -0.2}, "−2": {"HSE06": 0.4, "HISS": 0.31, "TASK": 0.44, "r²SCAN": 0.42}}, "charge_states": [{"charge": "+3", "formation_energy_eV": {"HSE06": 3.04, "HISS": 3.14, "r²SCAN": 3.74}, "in_HSE06": {"net_spin_moment_mu_B": 0, "atoms": [{"atom": "P120", "bonds_angstrom": {"As104": 2.375, "In105": 2.602, "In127": 2.613, "In122": 2.615}, "bond_angles_degrees": [105.0, 106.3, 106.9, 109.5, 109.6, 118.6], "iao_charge": -0.2, "iao_charge_in_the_clean_stack": -0.32}, {"atom": "P116", "bonds_angstrom": {"As104": 2.389, "In108": 2.612, "In124": 2.615, "In128": 2.628}, "bond_angles_degrees": [103.7, 105.7, 106.9, 108.7, 111.4, 119.2], "iao_charge": -0.2, "iao_charge_in_the_clean_stack": -0.32}, {"atom": "As104", "bonds_angstrom": {"P120": 2.375, "P116": 2.389, "As100": 2.519}, "bond_angles_degrees": [104.2, 104.7, 104.8], "iao_charge": 0.16, "iao_charge_in_the_clean_stack": -0.22}, {"atom": "As100", "bonds_angstrom": {"As104": 2.519, "Ga95": 2.541, "In107": 2.66, "In92": 2.673}, "bond_angles_degrees": [104.7, 106.5, 108.9, 111.3, 112.1, 112.7], "iao_charge": -0.09, "iao_charge_in_the_clean_stack": -0.22}, {"atom": "In90", "bonds_angstrom": {"As88": 2.564, "As98": 2.566, "As82": 2.567}, "bond_angles_degrees": [116.7, 117.9, 118.1], "iao_charge": 0.38, "iao_charge_in_the_clean_stack": 0.25}, {"atom": "Ga96", "bonds_angstrom": {"As84": 2.404, "As87": 2.406, "As99": 2.412}, "bond_angles_degrees": [117.9, 118.9, 119.8], "iao_charge": 0.25, "iao_charge_in_the_clean_stack": 0.11}, {"atom": "In106", "bonds_angstrom": {"P114": 2.478, "P119": 2.486, "As97": 2.576}, "bond_angles_degrees": [116.9, 117.9, 118.8], "iao_charge": 0.4, "iao_charge_in_the_clean_stack": 0.28}], "distances_across_the_defect_angstrom": {"P120–As104": 2.37, "P116–As104": 2.39, "As104–As100": 2.52, "P120–P116": 3.77, "P120–As100": 3.86, "P116–As100": 3.89}, "new_bonds_angstrom": {"As100–As104": 2.52, "As104–P116": 2.39, "As104–P120": 2.37}, "broken_bonds_angstrom": {"In90–As104": 4.53, "Ga96–As104": 4.72, "As104–In106": 4.37}, "largest_move_of_a_host_atom_angstrom": {"within 5 Å": 2.53, "beyond": 0.13}, "localised_orbitals": [{"eV": 0.66, "spin": "both", "filling": 0.0, "share_on_the_near_atoms": 0.62, "largest_shares": {"In90": 0.14, "In106": 0.13, "As104": 0.08, "Ga96": 0.07}}, {"eV": 1.61, "spin": "both", "filling": 0.0, "share_on_the_near_atoms": 0.5, "largest_shares": {"As104": 0.12, "P116": 0.06, "In90": 0.04, "In108": 0.04}}], "included_correction_for_periodic_images_eV": 0.22, "near_atoms_angstrom": {"As104": [0.12, -0.05, 0.03], "P116": [-1.39, -1.24, 1.44], "As100": [-1.35, 1.47, -1.34], "P120": [1.29, 1.41, 1.48], "In108": [-2.92, -2.86, 0.07], "In105": [2.88, 2.93, 0.1], "In92": [-2.93, -0.02, -2.9], "In128": [-0.01, -2.85, 3.0], "Ga95": [0.0, 2.9, -2.95], "In122": [2.86, 0.03, 3.05], "In107": [-2.96, 2.96, 0.16], "In124": [-2.97, 0.1, 3.04], "In127": [-0.1, 3.01, 3.02], "In106": [3.19, -3.14, 0.33], "In90": [3.24, 0.27, -3.24], "Ga96": [-0.3, -3.28, -3.39], "As99": [-1.41, -4.32, -1.52], "As88": [1.3, 1.41, -4.46], "P119": [1.42, -4.42, 1.52], "P114": [4.42, -1.37, 1.56], "As84": [-1.38, -1.43, -4.49], "As98": [4.52, 1.62, -1.47], "As97": [4.45, -4.32, -1.58], "As87": [1.39, -4.54, -4.55], "As82": [4.57, -1.52, -4.51]}}, "change of HSE06's formation energy in a cell of twice the area, eV": 0.07, "higher_forms_without_the_electronic_search": {"r²SCAN": [{"eV_higher": 0.24, "net_spin_moment_mu_B": 0, "new_bonds_angstrom": {"As100–P120": 2.4, "As104–P120": 2.39, "P116–P120": 2.26}, "broken_bonds_angstrom": {"In105–P120": 4.65, "P120–In122": 4.62, "P120–In127": 4.66}}]}}, {"charge": "+2", "formation_energy_eV": {"HSE06": 3.25, "HISS": 3.55}, "in_HSE06": {"net_spin_moment_mu_B": 1, "atoms": [{"atom": "P120", "bonds_angstrom": {"As104": 2.379, "In127": 2.605, "In122": 2.609, "In105": 2.613}, "bond_angles_degrees": [104.4, 107.0, 107.8, 108.9, 109.7, 118.2], "iao_charge": -0.21, "iao_charge_in_the_clean_stack": -0.32}, {"atom": "P116", "bonds_angstrom": {"As104": 2.395, "In124": 2.604, "In108": 2.616, "In128": 2.62}, "bond_angles_degrees": [103.9, 107.1, 107.3, 107.4, 111.2, 118.8], "iao_charge": -0.21, "iao_charge_in_the_clean_stack": -0.32}, {"atom": "As104", "bonds_angstrom": {"P120": 2.379, "P116": 2.395, "As100": 2.517}, "bond_angles_degrees": [104.3, 104.7, 105.6], "iao_charge": 0.18, "iao_charge_in_the_clean_stack": -0.22}, {"atom": "As100", "bonds_angstrom": {"As104": 2.517, "Ga95": 2.54, "In107": 2.661, "In92": 2.676}, "bond_angles_degrees": [105.3, 106.6, 108.5, 111.2, 112.1, 112.7], "iao_charge": -0.1, "iao_charge_in_the_clean_stack": -0.22}, {"atom": "In90", "bonds_angstrom": {"As98": 2.635, "As82": 2.637, "As88": 2.673}, "bond_angles_degrees": [103.9, 105.2, 106.7], "iao_charge": 0.17, "iao_charge_in_the_clean_stack": 0.25}, {"atom": "Ga96", "bonds_angstrom": {"As84": 2.405, "As87": 2.41, "As99": 2.414}, "bond_angles_degrees": [117.9, 118.0, 119.8], "iao_charge": 0.24, "iao_charge_in_the_clean_stack": 0.11}, {"atom": "In106", "bonds_angstrom": {"P114": 2.515, "P119": 2.561, "As97": 2.603}, "bond_angles_degrees": [109.8, 110.1, 114.3], "iao_charge": 0.29, "iao_charge_in_the_clean_stack": 0.28}], "distances_across_the_defect_angstrom": {"P120–As104": 2.38, "P116–As104": 2.4, "As104–As100": 2.52, "P120–P116": 3.8, "P120–As100": 3.87, "P116–As100": 3.89}, "new_bonds_angstrom": {"As100–As104": 2.52, "As104–P116": 2.4, "As104–P120": 2.38}, "broken_bonds_angstrom": {"In90–As104": 4.01, "Ga96–As104": 4.71, "As104–In106": 4.05}, "largest_move_of_a_host_atom_angstrom": {"within 5 Å": 2.54, "beyond": 0.13}, "hirshfeld_spins": {"In90": 0.29, "In106": 0.15, "As82": 0.06, "As97": 0.05}, "hyperfine_couplings_MHz": [{"atom": "In90", "isotope": "In-115", "isotropic": 1381.7, "principal_values": [1290.1, 1296.3, 1558.7]}, {"atom": "As104", "isotope": "As-75", "isotropic": 484.9, "principal_values": [478.3, 484.5, 492.0]}, {"atom": "In106", "isotope": "In-115", "isotropic": 195.1, "principal_values": [149.6, 154.4, 281.3]}, {"atom": "P116", "isotope": "P-31", "isotropic": 56.3, "principal_values": [45.1, 46.6, 77.1]}], "localised_orbitals": [{"eV": 0.28, "spin": "down", "filling": 0.0, "share_on_the_near_atoms": 0.57, "largest_shares": {"In90": 0.23, "In106": 0.15, "As82": 0.05, "As97": 0.05}}, {"eV": 1.15, "spin": "up", "filling": 0.0, "share_on_the_near_atoms": 0.46, "largest_shares": {"As104": 0.1, "Ga96": 0.07, "As100": 0.06, "In106": 0.04}}, {"eV": 1.2, "spin": "down", "filling": 0.0, "share_on_the_near_atoms": 0.46, "largest_shares": {"As104": 0.1, "Ga96": 0.07, "As100": 0.06, "Ga95": 0.04}}], "included_correction_for_periodic_images_eV": 0.11, "near_atoms_angstrom": {"As104": [0.11, -0.04, 0.03], "P116": [-1.42, -1.24, 1.44], "As100": [-1.35, 1.47, -1.35], "P120": [1.29, 1.43, 1.48], "In90": [2.96, -0.2, -2.78], "In108": [-2.93, -2.85, 0.05], "In128": [0.0, -2.85, 2.94], "In92": [-2.94, -0.04, -2.88], "Ga95": [0.03, 2.85, -2.97], "In105": [2.91, 2.93, 0.07], "In122": [2.87, 0.04, 3.01], "In106": [3.05, -2.84, 0.0], "In107": [-2.95, 2.99, 0.14], "In124": [-2.97, 0.11, 3.03], "In127": [-0.09, 3.03, 3.0], "Ga96": [-0.28, -3.27, -3.37], "As88": [1.38, 1.29, -4.34], "P119": [1.47, -4.3, 1.4], "As99": [-1.44, -4.33, -1.53], "P114": [4.41, -1.36, 1.52], "As84": [-1.38, -1.44, -4.48], "As98": [4.46, 1.56, -1.53], "As97": [4.46, -4.33, -1.6], "As82": [4.54, -1.5, -4.45], "As87": [1.39, -4.55, -4.54]}}, "change of HSE06's formation energy in a cell of twice the area, eV": 0.01}, {"charge": "+1", "formation_energy_eV": {"HSE06": 2.9, "HISS": 3.41, "r²SCAN": 3.15}, "in_HSE06": {"net_spin_moment_mu_B": 0, "atoms": [{"atom": "P120", "bonds_angstrom": {"P116": 2.247, "In105": 2.585, "In122": 2.634, "In127": 2.64}, "bond_angles_degrees": [103.0, 107.1, 107.5, 108.5, 112.5, 117.1], "iao_charge": -0.18, "iao_charge_in_the_clean_stack": -0.32}, {"atom": "P116", "bonds_angstrom": {"P120": 2.247, "As100": 2.376, "As104": 2.387}, "bond_angles_degrees": [106.4, 107.7, 108.2], "iao_charge": 0.06, "iao_charge_in_the_clean_stack": -0.32}, {"atom": "As104", "bonds_angstrom": {"P116": 2.387, "Ga96": 2.565, "In90": 2.655, "In106": 2.672}, "bond_angles_degrees": [106.9, 107.2, 108.4, 109.2, 112.0, 112.9], "iao_charge": -0.08, "iao_charge_in_the_clean_stack": -0.22}, {"atom": "As100", "bonds_angstrom": {"P116": 2.376, "Ga95": 2.525, "In107": 2.678, "In92": 2.694}, "bond_angles_degrees": [100.9, 107.3, 107.7, 108.5, 112.6, 118.3], "iao_charge": -0.08, "iao_charge_in_the_clean_stack": -0.22}, {"atom": "In108", "bonds_angstrom": {"P117": 2.606, "As102": 2.692, "As99": 2.737, "In124": 3.111}, "bond_angles_degrees": [90.9, 100.3, 101.6, 102.5, 102.8, 150.2], "iao_charge": 0.13, "iao_charge_in_the_clean_stack": 0.28}, {"atom": "In124", "bonds_angstrom": {"P134": 2.579, "P118": 2.592, "P132": 2.647, "In108": 3.111}, "bond_angles_degrees": [97.9, 99.6, 100.0, 101.2, 106.2, 147.5], "iao_charge": 0.2, "iao_charge_in_the_clean_stack": 0.31}, {"atom": "In128", "bonds_angstrom": {"P131": 2.495, "P136": 2.505, "P119": 2.509}, "bond_angles_degrees": [112.8, 116.5, 117.6], "iao_charge": 0.39, "iao_charge_in_the_clean_stack": 0.32}], "distances_across_the_defect_angstrom": {"P120–P116": 2.25, "P116–As100": 2.38, "P116–As104": 2.39, "P120–As100": 3.73, "P120–As104": 3.76, "As104–As100": 3.81}, "new_bonds_angstrom": {"As100–P116": 2.38, "As104–P116": 2.39, "In108–In124": 3.11, "P116–P120": 2.25}, "broken_bonds_angstrom": {"In108–P116": 3.99, "P116–In124": 4.04, "P116–In128": 4.58}, "largest_move_of_a_host_atom_angstrom": {"within 5 Å": 2.65, "beyond": 0.21}, "localised_orbitals": [{"eV": 1.84, "spin": "both", "filling": 0.0, "share_on_the_near_atoms": 0.44, "largest_shares": {"P116": 0.11, "As104": 0.05, "As100": 0.04, "Ga96": 0.03}}], "included_correction_for_periodic_images_eV": 0.03, "near_atoms_angstrom": {"P116": [0.04, 0.1, 0.0], "P120": [1.4, 1.37, 1.25], "As104": [1.38, -1.28, -1.42], "As100": [-1.19, 1.54, -1.44], "In108": [-2.85, -2.6, 0.52], "In124": [-2.92, -0.39, 2.71], "In127": [-0.07, 2.83, 2.88], "Ga96": [-0.04, -2.81, -2.9], "In92": [-2.89, 0.01, -2.87], "In106": [2.93, -2.85, 0.1], "In122": [2.89, -0.05, 2.89], "In107": [-2.91, 2.91, 0.09], "In105": [2.97, 3.0, -0.01], "In90": [3.0, 0.13, -2.98], "Ga95": [0.09, 3.02, -3.03], "In128": [0.12, -3.21, 3.17], "As99": [-1.46, -4.09, -1.31], "P132": [-1.55, 1.26, 4.26], "P118": [-4.38, 1.38, 1.5], "As84": [-1.33, -1.38, -4.44], "As102": [-4.39, -1.57, -1.43], "P136": [1.44, -1.49, 4.42], "P119": [1.49, -4.45, 1.48], "P117": [-4.42, -4.43, 1.52], "P134": [-4.46, -1.54, 4.43], "P131": [-1.55, -4.51, 4.49]}}, "change of HSE06's formation energy in a cell of twice the area, eV": 0.15, "higher_forms_without_the_electronic_search": {"HSE06": [{"eV_higher": 0.04, "net_spin_moment_mu_B": 0, "new_bonds_angstrom": {"In90–In106": 3.03, "As100–As104": 2.51, "As104–P116": 2.39, "As104–P120": 2.38}, "broken_bonds_angstrom": {"In90–As104": 3.86, "Ga96–As104": 4.73, "As104–In106": 3.79}}], "r²SCAN": [{"eV_higher": 0.04, "net_spin_moment_mu_B": 0, "new_bonds_angstrom": {"In90–In106": 3.02, "As100–As104": 2.52, "As104–P116": 2.39, "As104–P120": 2.39}, "broken_bonds_angstrom": {"In90–As104": 3.84, "Ga96–As104": 4.71, "As104–In106": 3.77}}]}}, {"charge": "0", "formation_energy_eV": {"HSE06": 3.7, "HISS": 4.39, "r²SCAN": 3.68}, "in_HSE06": {"net_spin_moment_mu_B": 1, "atoms": [{"atom": "P120", "bonds_angstrom": {"As100": 2.39, "In122": 2.58, "In127": 2.611, "In105": 2.635}, "bond_angles_degrees": [103.1, 105.3, 109.2, 109.6, 110.3, 118.2], "iao_charge": -0.21, "iao_charge_in_the_clean_stack": -0.32}, {"atom": "P116", "bonds_angstrom": {"As100": 2.389, "In128": 2.587, "In124": 2.604, "In108": 2.633}, "bond_angles_degrees": [103.6, 107.7, 107.9, 109.5, 109.8, 117.4], "iao_charge": -0.22, "iao_charge_in_the_clean_stack": -0.32}, {"atom": "As104", "bonds_angstrom": {"As100": 2.508, "Ga96": 2.544, "In106": 2.653, "In90": 2.687}, "bond_angles_degrees": [105.5, 107.7, 107.8, 110.3, 112.4, 112.8], "iao_charge": -0.11, "iao_charge_in_the_clean_stack": -0.22}, {"atom": "As100", "bonds_angstrom": {"P116": 2.389, "P120": 2.39, "As104": 2.508}, "bond_angles_degrees": [104.1, 105.1, 106.9], "iao_charge": 0.18, "iao_charge_in_the_clean_stack": -0.22}, {"atom": "Ga95", "bonds_angstrom": {"As83": 2.492, "As103": 2.496, "As88": 2.502}, "bond_angles_degrees": [105.9, 107.7, 109.1], "iao_charge": 0.0, "iao_charge_in_the_clean_stack": 0.11}, {"atom": "In92", "bonds_angstrom": {"As86": 2.692, "As102": 2.712, "As84": 2.757, "In107": 3.002}, "bond_angles_degrees": [94.3, 98.0, 99.0, 103.1, 103.3, 149.8], "iao_charge": 0.11, "iao_charge_in_the_clean_stack": 0.25}, {"atom": "In107", "bonds_angstrom": {"P118": 2.613, "As101": 2.657, "P115": 2.695, "In92": 3.002}, "bond_angles_degrees": [96.7, 98.3, 99.5, 102.4, 104.9, 149.6], "iao_charge": 0.19, "iao_charge_in_the_clean_stack": 0.28}], "distances_across_the_defect_angstrom": {"P116–As100": 2.39, "P120–As100": 2.39, "As104–As100": 2.51, "P120–P116": 3.84, "P116–As104": 3.86, "P120–As104": 3.89}, "new_bonds_angstrom": {"In92–In107": 3.0, "As100–As104": 2.51, "As100–P116": 2.39, "As100–P120": 2.39}, "broken_bonds_angstrom": {"In92–As100": 3.83, "Ga95–As100": 4.23, "As100–In107": 3.78}, "largest_move_of_a_host_atom_angstrom": {"within 5 Å": 2.58, "beyond": 0.24}, "hirshfeld_spins": {"Ga95": 0.34, "As88": 0.07, "In92": 0.07, "As83": 0.06}, "hyperfine_couplings_MHz": [{"atom": "Ga95", "isotope": "Ga-69", "isotropic": 1962.2, "principal_values": [1896.3, 1898.2, 2092.2]}, {"atom": "In92", "isotope": "In-115", "isotropic": 560.0, "principal_values": [539.9, 552.5, 587.7]}, {"atom": "In89", "isotope": "In-115", "isotropic": 382.9, "principal_values": [368.9, 371.1, 408.7]}, {"atom": "As103", "isotope": "As-75", "isotropic": 180.3, "principal_values": [167.6, 172.9, 200.3]}], "localised_orbitals": [{"eV": 0.35, "spin": "up", "filling": 1.0, "share_on_the_near_atoms": 0.41, "largest_shares": {"Ga95": 0.26, "In92": 0.07, "As88": 0.06, "As83": 0.05}}, {"eV": 1.11, "spin": "down", "filling": 0.0, "share_on_the_near_atoms": 0.38, "largest_shares": {"Ga95": 0.23, "In92": 0.06, "As83": 0.05, "As88": 0.05}}, {"eV": 2.08, "spin": "down", "filling": 0.0, "share_on_the_near_atoms": 0.39, "largest_shares": {"As100": 0.1, "P120": 0.04, "In106": 0.03, "P116": 0.03}}], "included_correction_for_periodic_images_eV": -0.01, "near_atoms_angstrom": {"As100": [-0.08, 0.05, 0.05], "P120": [1.45, 1.24, 1.45], "As104": [1.36, -1.47, -1.34], "P116": [-1.3, -1.44, 1.47], "In92": [-2.84, 0.49, -2.57], "In107": [-2.87, 2.55, -0.39], "In127": [-0.03, 2.86, 2.87], "Ga96": [-0.08, -2.82, -2.94], "In90": [2.9, 0.08, -2.9], "In105": [2.92, 2.89, 0.01], "In124": [-2.9, -0.02, 2.94], "In108": [-2.93, -2.91, 0.02], "In106": [2.96, -3.0, 0.13], "Ga95": [-0.15, 2.96, -3.01], "In122": [2.99, -0.12, 3.02], "In128": [0.07, -3.04, 2.98], "As84": [-1.43, -1.19, -4.24], "P115": [-1.53, 4.19, 1.28], "As103": [1.39, 4.29, -1.57], "P118": [-4.36, 1.41, 1.43], "As88": [1.32, 1.5, -4.42], "As102": [-4.41, -1.49, -1.58], "As101": [-4.46, 4.32, -1.57], "As86": [-4.53, 1.5, -4.4], "As83": [-1.39, 4.54, -4.48]}}, "change of HSE06's formation energy in a cell of twice the area, eV": 0.03, "higher_forms_without_the_electronic_search": {"r²SCAN": [{"eV_higher": 0.46, "net_spin_moment_mu_B": 1}, {"eV_higher": 0.59, "net_spin_moment_mu_B": 1, "new_bonds_angstrom": {"As100–P116": 2.42}, "broken_bonds_angstrom": {"Ga95–As100": 4.27}}]}}, {"charge": "−1", "formation_energy_eV": {"HSE06": 4.29, "HISS": 4.9, "r²SCAN": 3.9}, "in_HSE06": {"net_spin_moment_mu_B": 0, "atoms": [{"atom": "P120", "bonds_angstrom": {"In105": 2.512, "In122": 2.53, "In127": 2.531}, "bond_angles_degrees": [100.9, 101.2, 101.5], "iao_charge": -0.37, "iao_charge_in_the_clean_stack": -0.32}, {"atom": "P116", "bonds_angstrom": {"In108": 2.512, "In124": 2.53, "In128": 2.532}, "bond_angles_degrees": [100.9, 101.2, 101.5], "iao_charge": -0.37, "iao_charge_in_the_clean_stack": -0.32}, {"atom": "As104", "bonds_angstrom": {"Ga96": 2.469, "In90": 2.621, "In106": 2.645}, "bond_angles_degrees": [107.9, 111.7, 114.8], "iao_charge": -0.07, "iao_charge_in_the_clean_stack": -0.22}, {"atom": "As100", "bonds_angstrom": {"Ga95": 2.469, "In92": 2.621, "In107": 2.645}, "bond_angles_degrees": [107.9, 111.7, 114.7], "iao_charge": -0.07, "iao_charge_in_the_clean_stack": -0.22}], "distances_across_the_defect_angstrom": {"P120–P116": 3.66, "P120–As100": 3.94, "P116–As104": 3.94, "P116–As100": 4.05, "P120–As104": 4.05, "As104–As100": 4.19}, "largest_move_of_a_host_atom_angstrom": {"within 5 Å": 0.31, "beyond": 0.05}, "hirshfeld_spins": {"As100": 0.54, "As104": -0.54}, "localised_orbitals": [{"eV": -0.38, "spin": "down", "filling": 1.0, "share_on_the_near_atoms": 0.35, "largest_shares": {"P116": 0.14, "P120": 0.04, "As104": 0.04, "P117": 0.03}}, {"eV": 0.59, "spin": "down", "filling": 0.0, "share_on_the_near_atoms": 0.67, "largest_shares": {"As100": 0.47}}, {"eV": 0.59, "spin": "up", "filling": 0.0, "share_on_the_near_atoms": 0.68, "largest_shares": {"As104": 0.47}}], "included_correction_for_periodic_images_eV": 0.02, "near_atoms_angstrom": {"P120": [1.3, 1.29, 1.33], "P116": [-1.3, -1.29, 1.33], "As104": [1.39, -1.57, -1.54], "As100": [-1.39, 1.57, -1.54], "In105": [2.88, 2.88, 0.19], "In108": [-2.88, -2.88, 0.19], "In128": [-0.09, -2.86, 2.9], "In127": [0.09, 2.86, 2.9], "In122": [2.85, 0.09, 2.93], "In124": [-2.85, -0.09, 2.93], "In106": [2.91, -2.92, 0.15], "In107": [-2.91, 2.92, 0.15], "In90": [2.94, 0.03, -2.91], "In92": [-2.94, -0.03, -2.91], "Ga95": [0.01, 2.97, -3.01], "Ga96": [-0.02, -2.97, -3.01], "As84": [-1.36, -1.46, -4.46]}}, "change of HSE06's formation energy in a cell of twice the area, eV": 0.14, "higher_forms_without_the_electronic_search": {"HSE06": [{"eV_higher": 0.09, "net_spin_moment_mu_B": 0, "new_bonds_angstrom": {"In92–In107": 2.92, "Ga95–In107": 2.88, "As100–As104": 2.51, "As100–P116": 2.39, "As100–P120": 2.4}, "broken_bonds_angstrom": {"In92–As100": 3.91, "Ga95–As100": 4.08, "As100–In107": 3.56}}], "r²SCAN": [{"eV_higher": 0.08, "net_spin_moment_mu_B": 2}, {"eV_higher": 0.22, "net_spin_moment_mu_B": 0, "new_bonds_angstrom": {"In92–In107": 2.92, "Ga95–In107": 2.88, "As100–As104": 2.52, "As100–P116": 2.39, "As100–P120": 2.41}, "broken_bonds_angstrom": {"In92–As100": 3.89, "Ga95–As100": 4.07, "As100–In107": 3.53}}, {"eV_higher": 0.51, "net_spin_moment_mu_B": 0, "new_bonds_angstrom": {"As100–P116": 2.46}, "broken_bonds_angstrom": {"Ga95–As100": 4.11}}, {"eV_higher": 0.56, "net_spin_moment_mu_B": 0, "new_bonds_angstrom": {"As100–P116": 2.39, "As104–P116": 2.41, "In108–In124": 2.9, "In108–In128": 2.91, "P116–P120": 2.25}, "broken_bonds_angstrom": {"In108–P116": 3.72, "P116–In124": 4.07, "P116–In128": 4.11}}]}}, {"charge": "−2", "formation_energy_eV": {"HSE06": 4.49, "HISS": 5.38, "r²SCAN": 3.92}, "in_HSE06": {"net_spin_moment_mu_B": 1, "atoms": [{"atom": "P120", "bonds_angstrom": {"In122": 2.516, "In105": 2.517, "In127": 2.521}, "bond_angles_degrees": [101.1, 101.9, 102.6], "iao_charge": -0.36, "iao_charge_in_the_clean_stack": -0.32}, {"atom": "P116", "bonds_angstrom": {"In124": 2.516, "In108": 2.517, "In128": 2.521}, "bond_angles_degrees": [101.1, 102.0, 102.6], "iao_charge": -0.36, "iao_charge_in_the_clean_stack": -0.32}, {"atom": "As104", "bonds_angstrom": {"Ga96": 2.455, "In90": 2.608, "In106": 2.65}, "bond_angles_degrees": [101.5, 105.8, 107.9], "iao_charge": -0.15, "iao_charge_in_the_clean_stack": -0.22}, {"atom": "As100", "bonds_angstrom": {"Ga95": 2.456, "In92": 2.608, "In107": 2.65}, "bond_angles_degrees": [101.6, 106.0, 108.0], "iao_charge": -0.15, "iao_charge_in_the_clean_stack": -0.22}], "distances_across_the_defect_angstrom": {"P120–P116": 3.67, "As104–As100": 3.67, "P116–As104": 3.74, "P120–As100": 3.74, "P120–As104": 3.86, "P116–As100": 3.86}, "largest_move_of_a_host_atom_angstrom": {"within 5 Å": 0.31, "beyond": 0.07}, "hirshfeld_spins": {"As100": 0.28, "As104": 0.27, "As97": 0.07, "As101": 0.07}, "hyperfine_couplings_MHz": [{"atom": "As100", "isotope": "As-75", "isotropic": 349.0, "principal_values": [250.2, 254.4, 542.3]}, {"atom": "As104", "isotope": "As-75", "isotropic": 347.1, "principal_values": [250.9, 255.1, 535.4]}, {"atom": "In107", "isotope": "In-115", "isotropic": -45.9, "principal_values": [-66.4, -62.8, -8.4]}, {"atom": "As101", "isotope": "As-75", "isotropic": 6.6, "principal_values": [-22.6, -21.3, 63.7]}], "localised_orbitals": [{"eV": -0.15, "spin": "up", "filling": 1.0, "share_on_the_near_atoms": 0.47, "largest_shares": {"P116": 0.09, "As104": 0.07, "P120": 0.07, "As100": 0.06}}, {"eV": -0.1, "spin": "up", "filling": 1.0, "share_on_the_near_atoms": 0.37, "largest_shares": {"P120": 0.09, "P116": 0.06, "As100": 0.05, "As104": 0.05}}, {"eV": 0.02, "spin": "down", "filling": 1.0, "share_on_the_near_atoms": 0.52, "largest_shares": {"As104": 0.1, "As100": 0.1, "P120": 0.09, "P116": 0.08}}, {"eV": 0.08, "spin": "up", "filling": 1.0, "share_on_the_near_atoms": 0.37, "largest_shares": {"As104": 0.1, "As100": 0.1, "As97": 0.04, "As101": 0.04}}, {"eV": 0.74, "spin": "down", "filling": 0.0, "share_on_the_near_atoms": 0.64, "largest_shares": {"As100": 0.23, "As104": 0.22, "As97": 0.06, "As101": 0.06}}], "included_correction_for_periodic_images_eV": 0.12, "near_atoms_angstrom": {"P120": [1.3, 1.29, 1.35], "P116": [-1.31, -1.29, 1.35], "As104": [1.19, -1.39, -1.43], "As100": [-1.21, 1.39, -1.43], "In106": [2.84, -2.84, 0.06], "In107": [-2.84, 2.85, 0.06], "In105": [2.86, 2.87, 0.17], "In108": [-2.87, -2.87, 0.17], "In128": [-0.09, -2.87, 2.89], "In90": [2.88, -0.03, -2.88], "In127": [0.08, 2.88, 2.89], "In92": [-2.89, 0.03, -2.88], "In122": [2.86, 0.1, 2.92], "In124": [-2.87, -0.09, 2.92], "Ga96": [0.04, -2.9, -2.97], "Ga95": [-0.04, 2.91, -2.97], "As84": [-1.36, -1.45, -4.46]}}, "change of HSE06's formation energy in a cell of twice the area, eV": 0.13, "higher_forms_without_the_electronic_search": {"r²SCAN": [{"eV_higher": 1.23, "net_spin_moment_mu_B": 1, "new_bonds_angstrom": {"As100–P116": 2.42, "As100–P120": 2.51}, "broken_bonds_angstrom": {"In92–As100": 3.22, "Ga95–As100": 3.73}}, {"eV_higher": 1.26, "net_spin_moment_mu_B": 1, "new_bonds_angstrom": {"In90–Ga96": 3.05, "In90–In106": 3.03, "As104–P116": 2.4, "As104–P120": 2.4}, "broken_bonds_angstrom": {"In90–As104": 3.51, "Ga96–As104": 3.84, "As104–In106": 3.13}}]}}, {"charge": "−3", "formation_energy_eV": {"HSE06": 5.1, "HISS": 6.16, "r²SCAN": 4.36}, "in_HSE06": {"net_spin_moment_mu_B": 0, "atoms": [{"atom": "P120", "bonds_angstrom": {"In122": 2.511, "In127": 2.517, "In105": 2.522}, "bond_angles_degrees": [101.2, 102.1, 104.0], "iao_charge": -0.35, "iao_charge_in_the_clean_stack": -0.32}, {"atom": "P116", "bonds_angstrom": {"In124": 2.511, "In128": 2.517, "In108": 2.522}, "bond_angles_degrees": [101.2, 102.1, 103.9], "iao_charge": -0.35, "iao_charge_in_the_clean_stack": -0.32}, {"atom": "As104", "bonds_angstrom": {"Ga96": 2.435, "In90": 2.599, "In106": 2.599}, "bond_angles_degrees": [98.7, 102.1, 105.2], "iao_charge": -0.22, "iao_charge_in_the_clean_stack": -0.22}, {"atom": "As100", "bonds_angstrom": {"Ga95": 2.435, "In92": 2.598, "In107": 2.599}, "bond_angles_degrees": [98.7, 102.1, 105.1], "iao_charge": -0.22, "iao_charge_in_the_clean_stack": -0.22}], "distances_across_the_defect_angstrom": {"As104–As100": 3.61, "P116–As104": 3.65, "P120–As100": 3.65, "P120–P116": 3.67, "P116–As100": 3.8, "P120–As104": 3.8}, "largest_move_of_a_host_atom_angstrom": {"within 5 Å": 0.38, "beyond": 0.08}, "localised_orbitals": [{"eV": 0.0, "spin": "both", "filling": 1.0, "share_on_the_near_atoms": 0.55, "largest_shares": {"P116": 0.18, "P120": 0.16, "In108": 0.03, "In105": 0.03}}, {"eV": 0.16, "spin": "both", "filling": 1.0, "share_on_the_near_atoms": 0.48, "largest_shares": {"P120": 0.09, "P116": 0.08, "As100": 0.08, "As104": 0.08}}, {"eV": 0.51, "spin": "both", "filling": 1.0, "share_on_the_near_atoms": 0.57, "largest_shares": {"As100": 0.19, "As104": 0.19, "As97": 0.07, "As101": 0.07}}], "included_correction_for_periodic_images_eV": 0.26, "near_atoms_angstrom": {"As104": [1.15, -1.39, -1.33], "As100": [-1.16, 1.39, -1.33], "P116": [-1.31, -1.29, 1.35], "P120": [1.31, 1.29, 1.35], "In90": [2.84, -0.09, -2.83], "In92": [-2.84, 0.09, -2.83], "In106": [2.85, -2.86, -0.02], "In107": [-2.85, 2.86, -0.02], "In108": [-2.86, -2.87, 0.15], "In105": [2.86, 2.87, 0.15], "In128": [-0.07, -2.88, 2.86], "In127": [0.07, 2.88, 2.86], "In124": [-2.88, -0.08, 2.9], "In122": [2.88, 0.08, 2.9], "Ga96": [0.11, -2.9, -2.93], "Ga95": [-0.11, 2.9, -2.93], "As84": [-1.34, -1.44, -4.41]}}, "change of HSE06's formation energy in a cell of twice the area, eV": -0.03}], "to_add_to_HSE06's_formation_energies_eV": {"with In from InP that is in equilibrium with the element P": -0.67}, "charges_tried_and_not_held": {"r²SCAN": {"+2": "a hole lay in the stack's own filled states, wholly or in part"}}, "agreement_of_the_functionals": {"formation_energies_of_one_sign": "7 of 7"}, "run_times": ["r²SCAN relaxation in our DFT code, 35 runs (191 to 192 atoms): 85 to 1,496 s each on 16 vCPUs (AMD EPYC, Intel Xeon, Intel Xeon 6975P-C).", "search of the defect's forms with the learned potential PET-MAD, 2 runs (191 atoms): 128 to 161 s each on 16 vCPUs (Intel Xeon).", "r²SCAN single point with a search for lower states in our DFT code, 6 runs (191 to 192 atoms): 127 to 769 s each on 32 vCPUs (AMD EPYC, AMD EPYC 9755, Intel Xeon).", "r²SCAN rough single points on the proposed forms in our DFT code, 7 runs (191 atoms): 136 to 874 s each on 16 vCPUs (AMD EPYC, Intel Xeon).", "r²SCAN relaxation in our DFT code, 29 runs (191 atoms): 180 to 1,519 s each on 32 vCPUs (AMD EPYC, AMD EPYC 9755, Intel Xeon).", "relaxations with a learned potential, and not DFT, 11 runs (191 atoms): 3 to 9 s each on one shared H100.", "r²SCAN relaxation in our DFT code, 2 runs (191 to 192 atoms): 13 to 37 s each on one H100.", "r²SCAN single point with a search for lower states in our DFT code (191 atoms): 16 s on one H100.", "HSE06 relaxation in our DFT code (192 atoms): 293 s on 32 vCPUs (AMD EPYC).", "HSE06 single point with a search for lower states in our DFT code (192 atoms): 58 s on one H200.", "HSE06 relaxation in our DFT code, 21 runs (191 to 384 atoms): 21 to 152 s each on one H100.", "HSE06 single point with a search for lower states in our DFT code, 16 runs (191 atoms): 58 to 156 s each on one H100.", "HISS single point with a search for lower states in our DFT code, 8 runs (191 to 192 atoms): 74 to 107 s each on one H100.", "TASK single point with a search for lower states in our DFT code, 7 runs (191 atoms): 16 to 29 s each on one H100.", "TASK single point with a search for lower states in our DFT code (192 atoms): 143 s on 32 vCPUs (AMD EPYC)."]}